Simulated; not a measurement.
{"fragment": "I", "formula": "I", "covered_by": "Cl*, 12 in the cell, or 8.9 a nm²", "face": "Mo₃Si(110)", "about": "Part of a network of reactions for the thermal atomic layer deposition of Mo3Si on itself. The slab was cut from the crystal at rev-vdW-DF2's lattice (a = 4.891 Å), and is 6.7 Å thick, with its lowest 44% of atoms held and Si outermost. In rev-vdW-DF2 it had the lowest surface energy of 15 endings of 5 low-index faces that aren't polar, each in its smallest cell, at chemical potentials midway between those of the film's equilibria with its two neighbouring solids. In rev-vdW-DF2's tests of this slab with Cl, CO and an adatom, a finer k-mesh than the energies' moved an energy of adsorption by up to 0.008 eV (0.5%), a wider cell (where the site was the same) by 0.005 eV (0.3%), and more held layers by 0.05 eV (3.1%), where the percentages are of those energies' mean size.", "method": "Plane-wave PAW DFT in our DFT code. rev-vdW-DF2 made the structures and vibrations, from starts that learned potentials proposed, and r²SCAN+rVV10, optB88-vdW and RPBE are single points on those structures. optB88-vdW is close kin to rev-vdW-DF2, so their agreement shows little. RPBE has no dispersion, so it binds large fragments too weakly, to the slab and to each other. A star marks what is adsorbed. Energies are electronic, with no zero-point energy unless they say so. PET-MAD ran with D3 dispersion. The slab is Mo48Si24, with its lowest 32 atoms held, in a cell of 1.35 nm² by 22.5 Å, with a dipole correction. Its k-mesh is 2×2 shifted for structures and 3×3 shifted for energies, which are extrapolated from a Gaussian smearing of 0.2 eV. Each energy had a search for lower electronic states. rev-vdW-DF2's also tested for a magnet, and the other methods have spin only where it found one. In a bond or a structure the slab's atoms are marked (s) and the layer's (l), and z is from the slab's highest atom under the layer alone. Atoms count as bonded within 1.22 times the sum of their covalent radii plus 0.1 Å, and hollows of different stacking aren't told apart. Wavenumbers are with the slab held still, so by the reduced mass the stretch of a bond to one of its atoms is too low, by up to about half where that atom is much the lighter. The layer is held still too, so the stretch of a heavy atom's bond to one of its light atoms can be several times too low. The layer's copies are spectators, and whatever the equation names is added to them. Every structure has that same count, which stay whole on the slab but are arranged anew, and its energy is taken against the layer alone, as its own search arranged it, which needn't be the lowest way. What is added can squeeze the spectators into the rest of a small cell, which can cost more than on a wide face at this coverage. Only a metal atom that is added, bare or in a complex, may bond to spectators, and not if one of its ligands is their like. Any other bond to one counts as another species, and so as another step. Whether such a layer would form, or last at a process's temperature, isn't tested here.", "the_layer_alone_in_rev-vdW-DF2": {"copies_by_their_bonds": {"Cl to 1 Mo": 4, "Cl to 1 Si": 4, "Cl to 1 Mo and 1 Si": 4}}, "known_errors": ["Against 9 binding energies of H, O and small molecules on Ru, Rh and Ir, derived from measurements, the mean absolute error was 0.33 eV (29% of the mean size) in rev-vdW-DF2, 0.49 (43%) in r²SCAN+rVV10, 0.33 (29%) in optB88-vdW and 0.29 (25%) in RPBE. In rev-vdW-DF2, all of them were too strong. RPBE's error is mostly that of NH₃ and two alkanes, which it binds too weakly or not at all. In rev-vdW-DF2, 7 differences between them of over 0.2 eV (0.61 on average) were 25% off, and 100% had the right sign. So rev-vdW-DF2 missed our pass mark (0.2 eV and 25%, with differences under 50% off and 85% right in sign). Trends between faces are barely tested. No measured case had a halogen, a precursor or a large ligand, or was on Mo or a compound.", "That check is of clean faces. Among spectators only two values were checked, water's binding among O on Ru and CO's barrier to burning among O on Rh (with 0.44 of a layer, against the measured 0.5), and the mean absolute error was 0.18 eV (20% of the mean size) in rev-vdW-DF2, 0.33 (37%) in r²SCAN+rVV10, 0.18 (21%) in optB88-vdW and 0.27 (30%) in RPBE. These are too few for a pass.", "A lower arrangement may exist. A fragment that is no step's reactant has seldom had such a start.", "Of 161 random states and tops on covered faces, a search twice as long from another seed found one lower by over 0.1 eV for 29 (18%), by 1.12 eV at most, and only a higher one for 25. It found one for 1 of the 2 that had none.", "In 14 random cases with no spin in the narrower cells, VASP's r²SCAN+rVV10 gave the saddles' heights over their two ends within 0.008 eV of this program's on average (1.0% of their mean size), and 0.04 eV at worst."], "search": "The learned potential PET-MAD relaxed 64 starts, and then 32 changes to the lowest. Some were set aside, as it bonded to a spectator (6 starts). Another learned potential relaxed the lowest again. DFT relaxed 5 of the proposed structures.", "reaction": "I(g) → I*", "its_energy_eV": {"covered": {"rev-vdW-DF2": -1.16, "r²SCAN+rVV10": -1.15, "optB88-vdW": -1.05, "RPBE": -0.03, "range": "1.13 eV, 133% of their mean size (0.11 eV without RPBE)", "signs": "too near zero to tell"}, "clean": {"rev-vdW-DF2": -2.56, "r²SCAN+rVV10": -2.55, "optB88-vdW": -2.55, "RPBE": -2.02}}, "rise_from_the_clean_face_eV": {"rev-vdW-DF2": 1.4, "r²SCAN+rVV10": 1.4, "optB88-vdW": 1.5, "RPBE": 1.99, "range": "0.59 eV, 38% of their mean size (0.10 eV without RPBE)", "signs": "agree"}, "in_rev-vdW-DF2": {"bonded": "I to 1 Mo and 1 Si", "bonded_on_the_clean_face": "I to 1 Mo and 1 Si", "bonds_to_the_slab_Å": {"I1–Si(s)": [2.52], "I1–Mo(s)": [2.92]}, "bader_charge_e": -0.26, "work_function_eV": {"the_layer_alone": 5.84, "with_it": 5.55}, "wavenumbers_cm-1": "58 79 139", "to_the_nearest_spectators_Å": ["I1–Cl(l) 3.39", "I1–Cl(l) 3.50", "I1–Cl(l) 3.66"], "structure_Å": "I1 0.00 0.00 1.87; Mo(s) 1.23 -0.01 -0.79; Si(s) -1.17 0.87 -0.19; Cl(l) 2.40 -2.38 2.09; Cl(l) 0.86 3.39 1.66; Cl(l) -2.40 2.76 1.65"}, "run_times": ["a search for a fragment's layers with the learned potential PET-MAD (92 atoms): 3,029 s on 16 vCPUs (AMD EPYC).", "anneals by molecular dynamics, and relaxations with a learned potential, and not DFT (84 atoms): 100 s on one shared H100.", "relaxations with a learned potential, and not DFT, 2 runs (84 to 85 atoms): 2 s each on one shared H100.", "rev-vdW-DF2 relaxation of a slab in our DFT code, 10 runs (84 to 85 atoms): 75 to 177 s each on 16 vCPUs (AMD EPYC).", "rev-vdW-DF2 single point on a slab in our DFT code, with a search for lower electronic states, 3 runs (84 to 85 atoms): 25 to 297 s each on 16 vCPUs (AMD EPYC).", "a search for a fragment's poses with the learned potential PET-MAD (73 atoms): 72 s on 16 vCPUs (AMD EPYC).", "a search for a fragment's poses among spectators with the learned potential PET-MAD (85 atoms): 257 s on 16 vCPUs (AMD EPYC).", "r²SCAN+rVV10 single point on a slab in our DFT code, with a search for lower electronic states, 2 runs (84 to 85 atoms): 113 to 149 s each on 16 vCPUs (AMD EPYC).", "optB88-vdW single point on a slab in our DFT code, with a search for lower electronic states, 2 runs (84 to 85 atoms): 48 to 67 s each on 16 vCPUs (AMD EPYC).", "RPBE single point on a slab in our DFT code, with a search for lower electronic states, 2 runs (84 to 85 atoms): 40 to 41 s each on 16 vCPUs (AMD EPYC).", "rev-vdW-DF2 force constants of an adsorbate by finite differences in our DFT code (85 atoms): 182 s on 16 vCPUs (Intel Xeon)."]}